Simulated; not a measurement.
{"formula": "GdCo2B2C", "space_group": "I4/mmm", "property": "magnetic moments under pressure", "method": {"name": "r²SCAN, from cells of slightly less and more volume with the shape and atoms relaxed, at 0 K", "program": "dft", "known_error": "In our tests of r²SCAN on three strongly magnetic metals, the net moment's fall with pressure was within 12% of the measured one in two of them, but three times too small in YFe₂, and in 29 crystals whose d ln m/d ln V was 1 or more, another meta-GGA found no magnetic order in half, and typically differed by a factor of two in the rest."}, "notes": ["The remaining notes are on the crystal's structure and ground state.", "r²SCAN puts the magnetic metals Cr, Fe and Co too low in energy beside many of their compounds, so one that has been made can seem unstable, most of all where that element is among its competing phases.", "r²SCAN can give a metal moments that are too large, or that the real one lacks, and can choose the wrong order."], "structure": {"cell": {"a": 3.534, "c": 10.455}, "sites": [["Gd", "2a", 0, 0, 0], ["Co", "4d", 0, 0.5, 0.25], ["B", "4e", 0, 0, 0.3562], ["C", "2b", 0, 0, 0.5]], "relaxed_in": "r²SCAN", "starting_structure": "a calculated one from the Materials Project"}, "values": {"log_moment_slope_with_log_volume": 0.82, "hydrostatic_bulk_modulus_GPa": 184}, "ground_state": {"method": "r²SCAN", "program": "dft", "energy_above_hull_meV_per_atom": 41, "magnetic_order": "antiferromagnetic"}, "notes_on_the_results": {"notes": ["With 2% less and more volume (steps of 0.02 in ln V), and the shape and atoms relaxed, in the same magnetic order, the pressure changes by +3.84 and −3.53 GPa, which is a bulk modulus of 184 GPa. Each 1% of volume changes a by 0.31% and c by 0.37%.", "The integral of the spin density's size, which is 1.62 μB per atom, changes by −1.69% when squeezed and by +1.59% when stretched, so d ln m/d ln V is 0.82."]}, "run_times": {"this_property": ["r²SCAN relaxation in a fixed cell, 5 runs (12 atoms, 726 k-points, spin-polarised): from 17 s (1 step) to 40 s (5 steps) on 16 vCPUs (AMD EPYC), summing to 2.5 min."]}}